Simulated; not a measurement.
{"formula": "CaIr2Si2", "space_group": "I4/mmm", "property": "optical response and colour of a metal", "method": {"name": "r²SCAN", "program": "dft", "known_error": "In our tests on 21 metals, its reflectance near 633 nm missed the measured one by 4 percentage points in the median, but by 19 to 28 in copper, TiN and AuAl₂, and in an earlier test by 38 in VN."}, "notes": ["The spectrum is that of independent particles, without local fields or spin–orbit coupling. The free electrons' damping isn't calculated, but taken as 0.1 eV. The transitions between bands are smeared by 0.1 eV, and their lifetimes, which would smooth peaks and dips, are left out.", "A reflectance is a flat surface's at normal incidence, and the colour is that of its mirror reflection in daylight. They and ε are means over polarisations. The film is free-standing and has that mean ε, and the sunlight is AM1.5G. The sphere is far smaller than the wavelength, and a value for a range is a mean over photon energy. The dip is the lowest clear local minimum from 390 to 750 nm, and its place is only rough.", "The lowest plasmon is taken as the first energy at which ε₁ rises through zero with an ε₂ under 2, or under 5 if that zero is sharp. The strongest peak of energy loss can lie far higher. Over 8 eV ε₁ often grazes zero, so the plasmon can be many eV wide, and another zero could have counted. Its energy hasn't been tested against measurement."], "structure": {"cell": {"a": 4.087, "c": 9.98}, "sites": [["Ca", "2a", 0, 0, 0], ["Ir", "4d", 0, 0.5, 0.25], ["Si", "4e", 0, 0, 0.3738]], "relaxed_in": "r²SCAN", "starting_structure": "a calculated one from the Open Quantum Materials Database"}, "values": {"unscreened_plasma_energy_of_free_electrons_eV": 4.56, "least_unscreened_plasma_energy_over_polarisations_eV": 4.2, "polarisation_of_plasmon_and_onset": "along c", "lowest_plasmon_eV": 15.39, "interband_onset_eV": null, "reflectance_percent": {"450 nm": 40, "550 nm": 44, "633 nm": 48, "650 nm": 49}, "permittivity_at_633_nm": {"ε1": 3.4, "ε2": 15}, "dip_in_reflectance": {"wavelength_nm": 420, "reflectance_percent": 30}, "interband_ε2": {"0.5 eV": 9.3, "0.75 eV": 12, "1 eV": 19, "1.25 eV": 22, "1.5 eV": 15, "2 eV": 14, "3 eV": 7.3, "5 eV": 7.2}, "colour_CIELAB": {"L*": 73, "a*": -2, "b*": 7, "C*": 7}, "sunlight_absorbed_by_an_opaque_piece_percent": 49, "daylight_through_a_10_nm_film_percent": 30, "width_of_hyperbolic_range_eV": 0.0, "absorption_of_a_small_sphere_in_water_um2_per_um3": {"400 to 700 nm": 20, "700 to 1350 nm": 6.3}, "mean_interband_ε2_from_800_to_2500_nm": 16}, "ground_state": {"method": "r²SCAN", "program": "dft", "energy_above_hull_meV_per_atom": 0, "magnetic_order": "none"}, "notes_on_the_results": {"notes": ["The free electrons' plasma energy is 4.56 eV (4.2 across c and 5.2 along c). The plasmon is given for light polarised along c, where the crystal conducts best. That polarisation's ε₁ first rises through zero at 2.18 eV, but with an ε₂ of 5.9 that is too damped to count as a plasmon. The lowest zero that is sharp, or has little loss, is the plasmon at 15.39 eV.", "Up to 8 eV, the mean ε₂ of the transitions between bands has local peaks of 22 at 1.2 eV and 10 at 3.8 eV. For light polarised along c, the ε₂ of the transitions between bands is already over 1 at 0.3 eV, the lowest energy that is looked at, so no onset is given. A clear window, in which it stays under 1 just above the plasmon, is looked for only where the plasmon lies under 5 eV.", "At 633 nm, by axis, ε is 6.7 + 18i across c and −3.1 + 7.1i along c.", "Between 0.5 and 5 eV, a small sphere of it in water absorbs with its most prominent peak at 2.80 eV, where its cross-section for each volume is 29 μm² per μm³ and ε is 0.68 + 5.5i for the polarisation that absorbs most. By 5 eV that cross-section has risen further, to 57. The sphere's plasmon needs ε₁ near −3.5 and a small ε₂.", "From 0.78 eV to 2.18 eV, ε₁ is negative for one polarisation and positive for another, and that is the widest of several such stretches. But to count as hyperbolic it has to be larger in size than ε₂ in both, and no such range is 0.05 eV wide. Within that stretch it comes nearest at 1.23 eV, where ε is 10 + 19i across c and −17 + 32i along c."]}, "run_times": {"this_property": ["r²SCAN single point with independent-particle optics (5 atoms, 864 k-points, 41 empty bands, k·p interpolation between the k-points): 4.6 min on 4 vCPUs (AMD EPYC)."]}}